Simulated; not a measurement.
{"formula": "Pd2VO6", "space_group": "P4_2/mnm", "property": "orbital make-up of the electronic states", "method": {"name": "r²SCAN, with Löwdin's projections of the states", "program": "our DFT code", "known_error": "In our tests on 61 crystals, our DFT code and VASP agreed within 0.05 eV on a centre and 1 point on a share nine times in ten, but another choice of orbitals often changes a share by 10 to 60% of itself, and typically moves a centre by 0.1 eV, or by 0.3 for an early metal's d and 0.7 for a metal's p."}, "notes": ["Our DFT code projects the states on free atoms' orbitals, made orthogonal by Löwdin's method, and our own script averages over energy, so counts and shares are approximate.", "A shell's centre is the mean energy of the middle 80% of its filled states, over all its element's atoms, and its marks are the means around their 10% and 90% points. Its count includes its share of the bonds, so a formally empty shell has one too.", "What a shell has below the lowest energy that is counted, as in the 2s bands of N, O and F, is left out, so its count can be short.", "Energies are from the valence-band top, and states are counted down to −12 eV. A shell may have gaps between its marks, so its centre is a mean and needn't be a level. Weight in a distant band can pull a mark far out, and the centre too.", "The shares of the highest filled and the lowest empty state are means over any states that are degenerate with them. Those within 0.3 eV can differ, since a flatter band nearby can outweigh that state.", "The rest of the states lies in shells that aren't named, such as most elements' outer s, or in no orbital, as between the atoms. Most metals' empty p shells aren't projected on, so their neighbours' counts and shares take in part of that weight.", "The remaining notes are on the crystal's structure and ground state.", "r²SCAN can choose the wrong magnetic order, or give one to a crystal that really has none."], "caution": "The crystal's structure or ground state is in some doubt; see the notes after the results.", "values": {"filled_shells": {"Pd 4d": {"electrons_per_atom": 7.8, "centre_eV": -4.68, "lower_mark_eV": -7.4, "upper_mark_eV": -1.7}, "V 3d": {"electrons_per_atom": 2.9, "centre_eV": -3.79, "lower_mark_eV": -7.1, "upper_mark_eV": -0.3}, "O 2p": {"electrons_per_atom": 4.8, "centre_eV": -4.22, "lower_mark_eV": -7.2, "upper_mark_eV": -1.5}}, "shares_within_0.3_eV_of_the_valence_band_top_percent": {"V 3d": 56, "O 2p": 21, "Pd 4d": 18, "the rest": 5}, "shares_within_0.3_eV_of_the_conduction_band_bottom_percent": {"Pd 4d": 47, "O 2p": 28, "V 3d": 11, "the rest": 13}, "shares_of_the_highest_filled_state_percent": {"V 3d": 64, "O 2p": 19, "Pd 4d": 13, "the rest": 4}, "shares_of_the_lowest_empty_state_percent": {"Pd 4d": 47, "O 2p": 24, "V 3d": 15, "the rest": 14}}, "structure": {"cell": {"a": 4.522, "c": 9.105}, "sites": [["Pd", "4e", 0, 0, 0.3327], ["V", "2a", 0, 0, 0], ["O", "4f", 0.2994, 0.2994, 0], ["O", "8j", 0.3108, 0.3108, 0.3409]], "relaxed_in": "r²SCAN", "starting_structure": "a calculated one from the Alexandria database"}, "ground_state": {"method": "r²SCAN", "program": "our DFT code", "energy_above_hull_meV_per_atom": 48, "magnetic_order": "antiferromagnetic"}, "notes_on_the_results": {"notes": ["The remaining notes are on the crystal's structure and ground state.", "Without a U, the gap in r²SCAN of a compound with moments on an open d shell can be several times too narrow."]}, "run_times": {"this_property": ["Our DFT code, r²SCAN single point with density of states (36 atoms, 128 k-points, 432-point k-mesh for the density of states, spin-polarised): 4.7 min on 16 vCPUs (Intel Xeon)."]}}